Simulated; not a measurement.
{"formula": "Na2Sc2HfSe6", "space_group": "C2/m", "property": "spin–orbit splittings at the band edges", "method": {"name": "r²SCAN with spin–orbit coupling", "program": "dft", "known_error": "In our tests on 11 semiconductors with no atom heavier than tellurium, r²SCAN's split-off energies were typically 5% under the measured ones (in Carrier and Wei, arXiv:cond-mat/0403409), while its gaps are usually too narrow, and its spin splittings have had only one test against measurement (Sakano et al., arXiv:1205.3005)."}, "notes": ["The bands, and so the gap, were made self-consistent with spin–orbit coupling, with no atom moved.", "The crystal has an inversion, which with time reversal keeps every level twofold, so no band's spins are split.", "Coordinates of k are in the reciprocal axes of the conventional cell.", "The remaining notes are on the crystal's structure and ground state.", "The gap in r²SCAN+rVV10 is typically 20 to 30% too narrow, by our tests.", "With spin–orbit coupling a gap in r²SCAN+rVV10 is usually too narrow, so it needn't be nearer the real one than the gap without."], "caution": "Some of these results are doubtful; see the notes after them.", "values": {"r²SCAN_gap_without_the_coupling_eV": 1.41, "r²SCAN_gap_with_the_coupling_eV": 1.25, "valence_top_at": "Γ", "conduction_bottom_at": "zone-boundary point k = (0.5, 0.5, −0.5)", "valence_spin_splitting_meV": 0, "valence_spin_splitting_coefficient_α_eV_Å": 0, "conduction_spin_splitting_meV": 0, "conduction_spin_splitting_coefficient_α_eV_Å": 0}, "structure": {"cell": {"a": 6.681, "b": 11.554, "c": 7.266, "beta": 108}, "sites": [["Na", "4g", 0, 0.1678, 0], ["Sc", "4h", 0, 0.3329, 0.5], ["Hf", "2c", 0, 0, 0.5], ["Se", "4i", 0.2563, 0, 0.2801], ["Se", "8j", 0.2395, 0.164, 0.7208]], "relaxed_in": "r²SCAN+rVV10", "starting_structure": "a calculated one from the Alexandria database"}, "ground_state": {"method": "r²SCAN+rVV10", "program": "dft", "energy_above_hull_meV_per_atom": 5, "magnetic_order": "none"}, "notes_on_the_results": {"notes": ["Without the coupling, the valence edge at Γ has three levels within 520 meV. With it, the second pair of levels there lies 221 meV lower than the first, and the third 771 meV lower. The closest fit to one threefold level has a split-off energy of 454 meV. That doesn't count as a value, since levels so far apart may be unrelated, and fit by chance.", "Without the coupling, the conduction edge isn't a threefold level that lies clear of the other bands, so it gets no split-off energy."]}, "run_times": {"this_property": ["r²SCAN single point, 2 runs (11 atoms): 7 s (32 k-points) and 18 s (180 k-points) on 4 vCPUs (AMD EPYC).", "r²SCAN single point with band energies (11 atoms, 32 k-points, bands at 83 k-points): 9 s on 16 vCPUs (AMD EPYC).", "r²SCAN single point with band energies, 2 runs (11 atoms, 32 k-points): 13 s (bands at 15 k-points) and 15 s (bands at 36 k-points) on 4 vCPUs (AMD EPYC).", "r²SCAN+SOC single point with band energies (11 atoms, 32 k-points, with a search for the band edges over many further k-points): 18 s on 16 vCPUs (AMD EPYC).", "Together these used 11 vCPU-minutes."]}}